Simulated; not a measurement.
{"formula": "Sr2AuGa4Ge3", "space_group": "P-4m2", "property": "Mössbauer parameters", "of": {"nucleus": "197Au"}, "method": {"name": "r²SCAN", "program": "dft", "known_error": "Those of linear gold(I) were 11 to 38% too small, and those of square-planar gold(III) up to 1.9 mm/s off, most of all where the measured one is near zero."}, "notes": ["Spin–orbit coupling is left out, which can move the gradients at and beside Au. In our tests it moved some heavy elements' by next to nothing, and Bi's in Bi₂Se₃ by over half.", "The line was fitted to shifts from −1.47 to +2.45 mm/s, so one outside that range may be further off."], "values": {"sites": {"Au": {"isomer_shift_mm_per_s": null, "quadrupole_splitting_mm_per_s": -1.63, "Vzz_1e21_V_per_m2": -15.4, "asymmetry": 0, "Vzz_axis": "along c"}}}, "structure": {"cell": {"a": 4.608, "c": 10.198}, "sites": [["Sr", "2g", 0, 0.5, 0.2451], ["Au", "1a", 0, 0, 0], ["Ga", "1c", 0.5, 0.5, 0.5], ["Ga", "1d", 0, 0, 0.5], ["Ga", "2g", 0, 0.5, 0.8747], ["Ge", "1b", 0.5, 0.5, 0], ["Ge", "2g", 0, 0.5, 0.6245]], "relaxed_in": "r²SCAN", "starting_structure": "a calculated one from the Alexandria database"}, "ground_state": {"method": "r²SCAN", "program": "dft", "energy_above_hull_meV_per_atom": 69, "magnetic_order": "none"}, "notes_on_the_results": {"notes": ["The parameters are for atoms at rest. Velocities are for the γ ray of 77.3 keV. The splitting has the sign of eQVzz, for the ground level's tabulated quadrupole moment Q of +547 mb (Stone, IAEA, INDC(NDS)-0833, 2021).", "At Au the isomer shift comes out as +3.92 mm/s.", "By Löwdin's projections in the DFT code, Au's d orbitals hold 9.59 electrons, and dxy + dx²−y² − (dxz + dyz)/2 − dz² is 0.00, with z along the axis of Vzz. These counts move charge from anions to cations, so they compare only between sites with like neighbours, and to about 0.03 electron. A positive imbalance makes Vzz more positive, but uneven p orbitals, which aren't counted, often outweigh it.", "The isomer shift is against a source in Pt, from the density at the nucleus by a straight line that is fitted to the measured shifts of 12 sites. It misses those by nearly a fifth of their range, so the shift isn't given as a value."]}, "run_times": {"this_property": ["r²SCAN single point with electric field gradients (10 atoms, 1,800 k-points): 46 s on 4 vCPUs (Intel Xeon).", "r²SCAN single point with electric field gradients on a coarser k-mesh as a check (10 atoms, 968 k-points): 85 s on 4 vCPUs (Intel Xeon).", "r²SCAN single point (10 atoms, 432 k-points): 44 s on 4 vCPUs (AMD EPYC).", "Together these used 12 vCPU-minutes."]}}